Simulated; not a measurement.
{"formula": "Ba2IrPd3Sn4", "space_group": "P-4m2", "property": "plasma frequency and Fermi velocity", "method": {"name": "r²SCAN", "program": "The DFT code and BoltzTraP2 26.3.1", "known_error": "In our tests on 28 metals, its plasma frequencies missed the measured ones by 13% in the median and were mostly too high, most of all in the magnets Fe and FeSn, at 1.7 and 2.6 times the measured."}, "notes": ["BoltzTraP2 interpolated the bands from 544 irreducible k-points. The sums over the Fermi surface are at 300 K, without spin–orbit coupling. The plasma frequency is Drude's, unscreened. All electrons are taken to have one mean free path λ, which isn't calculated. Correlations that make electrons heavier are left out."], "structure": {"cell": {"a": 4.677, "c": 11.06}, "sites": [["Ba", "2g", 0, 0.5, 0.2463], ["Ir", "1a", 0, 0, 0], ["Pd", "1b", 0.5, 0.5, 0], ["Pd", "2g", 0, 0.5, 0.6306], ["Sn", "1c", 0.5, 0.5, 0.5], ["Sn", "1d", 0, 0, 0.5], ["Sn", "2g", 0, 0.5, 0.8823]], "relaxed_in": "r²SCAN", "starting_structure": "a calculated one from the Alexandria database"}, "values": {"plasma_frequency_eV": 4.15, "rms_fermi_velocity_1e5_m_per_s": 5.55, "resistivity_times_mean_free_path_1e-16_ohm_m2": 16.3, "lowest_plasma_frequency_eV": 2.4, "highest_plasma_frequency_eV": 4.79, "resistivity_times_mean_free_path_along_best_axis_1e-16_ohm_m2": 12.2, "resistivity_times_mean_free_path_along_worst_axis_1e-16_ohm_m2": 50.5}, "ground_state": {"method": "r²SCAN", "program": "dft", "energy_above_hull_meV_per_atom": 19, "magnetic_order": "none"}, "notes_on_the_results": {"notes": ["The plasma frequency is 4.79 eV in the ab plane and 2.40 along c, with a root mean square of 4.15. On their own k-mesh, these sums have 0.52 states per eV and atom at the Fermi level.", "The resistivity times λ is 12.2 × 10⁻¹⁶ Ω m² in the ab plane and 50.5 along c, with a harmonic mean of 16.3."]}, "run_times": {"this_property": ["r²SCAN single point with band energies (10 atoms, 196 k-points, bands at 40 k-points): 42 s on 4 vCPUs (AMD EPYC).", "r²SCAN single point with band energies, 6 runs (10 atoms, 196 k-points): from 9 s (bands at 92 k-points) to 43 s (bands at 320 k-points) on 16 vCPUs (AMD EPYC), summing to 3.0 min.", "BoltzTraP2, band interpolation and Boltzmann transport, 4 runs (10 atoms, 8 bands): from 4 s (40 irreducible k-points) to 8 s (544 irreducible k-points) on 4 vCPUs (AMD EPYC), summing to 23 s.", "Together these used 52 vCPU-minutes."]}}